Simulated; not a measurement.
{"formula": "SrNbO3", "space_group": "Cmcm", "property": "plasma frequency and Fermi velocity", "method": {"name": "r²SCAN", "program": "The DFT code and BoltzTraP2 26.3.1", "known_error": "In our tests on 28 metals, its plasma frequencies missed the measured ones by 13% in the median and were mostly too high, most of all in the magnets Fe and FeSn, at 1.7 and 2.6 times the measured."}, "notes": ["BoltzTraP2 interpolated the bands from 678 irreducible k-points. The sums over the Fermi surface are at 300 K, without spin–orbit coupling. The plasma frequency is Drude's, unscreened. All electrons are taken to have one mean free path λ, which isn't calculated. Correlations that make electrons heavier are left out."], "structure": {"cell": {"a": 3.959, "b": 16.748, "c": 4.104}, "sites": [["Sr", "4c", 0, 0.1702, 0.25], ["Nb", "4c", 0, 0.4368, 0.25], ["O", "4c", 0, 0.3155, 0.25], ["O", "4c", 0, 0.5679, 0.25], ["O", "4c", 0, 0.9328, 0.25]], "relaxed_in": "r²SCAN", "starting_structure": "a calculated one from the Alexandria database"}, "values": {"plasma_frequency_eV": 3.62, "rms_fermi_velocity_1e5_m_per_s": 5.73, "resistivity_times_mean_free_path_1e-16_ohm_m2": 23.5, "lowest_plasma_frequency_eV": 0.81, "highest_plasma_frequency_eV": 5.09, "resistivity_times_mean_free_path_along_best_axis_1e-16_ohm_m2": 13.1, "resistivity_times_mean_free_path_along_worst_axis_1e-16_ohm_m2": 237}, "ground_state": {"method": "r²SCAN", "program": "dft", "energy_above_hull_meV_per_atom": 89, "magnetic_order": "none"}, "notes_on_the_results": {"notes": ["The plasma frequency is 5.09 eV along c, 3.56 along a and 0.81 along b, with a root mean square of 3.62. On their own k-mesh, these sums have 0.21 states per eV and atom at the Fermi level.", "The resistivity times λ is 13.1 × 10⁻¹⁶ Ω m² along c, 21.2 along a and 237 along b, with a harmonic mean of 23.5.", "The remaining notes are on the crystal's structure and ground state.", "Another structure of this formula, a measured one (COD 1521114) in space group Pnma, lies 89 meV per atom below the crystal."]}, "run_times": {"this_property": ["r²SCAN single point with band energies, 5 runs (10 atoms, 320 k-points): from 9 s (bands at 112 k-points) to 12 s (bands at 320 k-points) on 16 vCPUs, summing to 50 s.", "BoltzTraP2, band interpolation and Boltzmann transport, 3 runs (10 atoms, 4 bands): from 3 s (112 irreducible k-points) to 7 s (678 irreducible k-points) on 4 vCPUs (AMD EPYC), summing to 14 s.", "Together these used 14 vCPU-minutes."]}}